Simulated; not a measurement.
{"formula": "LiFe(SO4)F", "space_group": "P-1", "property": "orbital make-up of the electronic states", "method": {"name": "r²SCAN+U (U = 2.5 eV on Fe), with Löwdin's projections of the states", "program": "our DFT code", "known_error": "In our tests on eleven compounds of Cr to Ni, VASP's U, which acts on other orbitals than our DFT code's, gave the d states 1 to 9 points more of the valence edge, in one made the lowest empty state another band's, and moved the d states' centre up by up to 0.4 eV and the anion's p down by up to 0.6 in the five where those were compared, while another choice of orbitals often changes a share by 10 to 60% of itself."}, "notes": ["Our DFT code projects the states on free atoms' orbitals, made orthogonal by Löwdin's method, and our own script averages over energy, so counts and shares are approximate.", "A shell's centre is the mean energy of the middle 80% of its filled states, over all its element's atoms, and its marks are the means around their 10% and 90% points. Its count includes its share of the bonds, so a formally empty shell has one too.", "What a shell has below the lowest energy that is counted, as in the 2s bands of N, O and F, is left out, so its count can be short.", "Energies are from the valence-band top, and states are counted down to −12 eV. A shell may have gaps between its marks, so its centre is a mean and needn't be a level. Weight in a distant band can pull a mark far out, and the centre too.", "The U lowers the filled states of the shell that it acts on and raises the empty ones, so these figures depend on its size.", "The shares of the highest filled and the lowest empty state are means over any states that are degenerate with them. Those within 0.3 eV can differ, since a flatter band nearby can outweigh that state.", "The rest of the states lies in shells that aren't named, such as most elements' outer s, or in no orbital, as between the atoms. Most metals' empty p shells aren't projected on, so their neighbours' counts and shares take in part of that weight.", "The remaining notes are on the crystal's structure and ground state.", "In our tests on oxides, the gap in r²SCAN with a U missed measured ones by 0.5 eV on average, and was about as often too wide as too narrow.", "r²SCAN+U can choose the wrong magnetic order, or give one to a crystal that really has none."], "caution": "The crystal's structure or ground state is in some doubt; see the notes after the results.", "values": {"filled_shells": {"Fe 3d": {"electrons_per_atom": 6.2, "centre_eV": -3.25, "lower_mark_eV": -6.4, "upper_mark_eV": -0.3}, "S 3p": {"electrons_per_atom": 1.2, "centre_eV": -8.13, "lower_mark_eV": -8.7, "upper_mark_eV": -5.3}, "O 2p": {"electrons_per_atom": 5.0, "centre_eV": -4.86, "lower_mark_eV": -8.8, "upper_mark_eV": -2.2}, "F 2p": {"electrons_per_atom": 5.8, "centre_eV": -5.31, "lower_mark_eV": -6.8, "upper_mark_eV": -3.4}}, "shares_within_0.3_eV_of_the_valence_band_top_percent": {"Fe 3d": 91, "O 2p": 7, "F 2p": 1, "the rest": 1}, "shares_within_0.3_eV_of_the_conduction_band_bottom_percent": {"Fe 3d": 95, "F 2p": 2, "O 2p": 1, "the rest": 2}, "shares_of_the_highest_filled_state_percent": {"Fe 3d": 89, "O 2p": 9, "the rest": 1}, "shares_of_the_lowest_empty_state_percent": {"Fe 3d": 94, "O 2p": 2, "F 2p": 2, "S 3p": 1, "the rest": 3}}, "structure": {"cell": {"a": 5.164, "b": 5.507, "c": 7.243, "alpha": 105.97, "beta": 106.98, "gamma": 99.2}, "sites": [["Li", "2i", 0.2816, 0.6418, 0.3021], ["Fe", "1a", 0, 0, 0], ["Fe", "1b", 0, 0, 0.5], ["S", "2i", 0.3202, 0.6411, 0.7486], ["O", "2i", 0.0815, 0.6437, 0.8236], ["O", "2i", 0.2898, 0.7794, 0.597], ["O", "2i", 0.3195, 0.3659, 0.6451], ["O", "2i", 0.4124, 0.2381, 0.0802], ["F", "2i", 0.1205, 0.9054, 0.2528]], "relaxed_in": "r²SCAN+U (U = 2.5 eV on Fe)", "starting_structure": "a calculated one from the Materials Project"}, "ground_state": {"method": "r²SCAN+U", "program": "our DFT code", "energy_above_hull_meV_per_atom": 9, "magnetic_order": "antiferromagnetic"}, "notes_on_the_results": {"notes": ["The remaining notes are on the crystal's structure and ground state.", "The electrons with a U may settle in several states, and this is the lowest that a search found in this cell."]}, "run_times": {"this_property": ["Our DFT code, r²SCAN+U single point with density of states (32 atoms, 60 k-points, 648-point k-mesh for the density of states, spin-polarised): 3.0 min on 16 vCPUs (AMD EPYC)."]}}